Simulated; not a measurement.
{"formula": "Sc2Ti2GeSi", "space_group": "P4mm", "property": "Bader charges", "method": {"name": "r²SCAN, with Bader's analysis of the density", "program": "our DFT code", "known_error": "In our tests on over 100 crystals, our DFT code's and VASP's mean charges of an element differed by 0.01 e in the median, and by about 0.3 e at most, in perchlorates, where our DFT code's match a calculation with all the electrons."}, "notes": ["A Bader charge is not an oxidation state: in a salt it's usually smaller, and in an alloy it also counts how the atoms share the space.", "Our own script averages the atoms' charges, and gives any maximum of the density on a bond between two like atoms of a non-metal or metalloid to those atoms.", "Electrons between the atoms, as in an electride, count as an atom's unless the density has a maximum there.", "The remaining notes are on the crystal's structure and ground state.", "r²SCAN can give a metal moments that are too large, or that the real one lacks, and can choose the wrong order."], "values": {"mean_charges_e": {"Sc": 1.5, "Ti": 0.73, "Ge": -2.18, "Si": -2.29}, "mean_basin_volumes_Å3": {"Sc": 12.2, "Ti": 13.6, "Ge": 29.4, "Si": 29.4}}, "structure": {"cell": {"a": 3.895, "c": 7.277}, "sites": [["Sc", "1a", 0, 0, 0], ["Sc", "1b", 0.5, 0.5, 0.3059], ["Ti", "2c", 0.5, 0, 0.6576], ["Ge", "1a", 0, 0, 0.3937], ["Si", "1b", 0.5, 0.5, 0.9122]], "relaxed_in": "r²SCAN", "starting_structure": "a calculated one from the Open Quantum Materials Database"}, "ground_state": {"method": "r²SCAN", "program": "our DFT code", "energy_above_hull_meV_per_atom": 0, "magnetic_order": "antiferromagnetic"}, "run_times": {"this_property": ["Our DFT code, r²SCAN single point with Bader charges (12 atoms, 400 k-points, spin-polarised): 39 s on 16 vCPUs (AMD EPYC)."]}}